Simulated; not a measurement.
{"formula": "Rb2CeNp2S6", "space_group": "C2/m", "property": "effective masses", "method": {"name": "r²SCAN+rVV10 without spin–orbit coupling or phonons, as the bare bands' conductivity masses, averaged over each edge's carriers at 300 K", "program": "The DFT code and BoltzTraP2 26.3.1"}, "notes": ["A carrier's mass is the harmonic mean over directions.", "The distance to the next band is the least at one k-point, among the states within 0.1 eV of the edge.", "A density-of-states mass is that of one band with both spins which would hold as many carriers.", "The moments are held in their order, which a real crystal may have lost at 300 K. Another order, even of nearly the same energy, can halve or double a heavy mass.", "Values are capped at 50 mₑ. A heavier mass is only rough, and the interpolation's noise can make it far too light.", "In reality an actinide's 5f bands are much changed by spin–orbit coupling and by correlation, which are left out, so the figures for any edge that is made of them are only a rough guide.", "Coordinates of k are in the reciprocal axes of the conventional cell.", "The remaining notes are on the crystal's structure and ground state.", "r²SCAN leaves the 4f electron of trivalent Ce at the Fermi level, which can make an insulator a metal. A partly filled 4f shell has several states in r²SCAN, and a calculation can end in one that is up to 0.1 eV per atom above the lowest.", "A partly filled 5f shell has several states in r²SCAN, and a calculation can end in one that is up to 0.1 eV per atom above the lowest, with another gap and another ranking of the magnetic orders.", "The ground state's moments on neptunium are the spins alone, without the orbital moments that spin–orbit coupling brings. The real moments on neptunium, and their order, may be quite different, or they may vanish.", "r²SCAN puts the filled 5f levels of neptunium too high and the empty ones too low, so the real gap may be much wider than r²SCAN's.", "With spin–orbit coupling a gap in r²SCAN+rVV10 is usually too narrow, so it needn't be nearer the real one than the gap without.", "r²SCAN+rVV10 can choose the wrong magnetic order, or give one to a crystal that really has none."], "caution": "Some of these results are doubtful; see the notes after them.", "values": {"electron_mass_mₑ": 1.8, "electron_masses_by_direction_mₑ": {"along a": 1.1, "along b": 1.2, "normal to the ab plane": "over 50"}, "electron_density_of_states_mass_mₑ": 2.9, "effective_density_of_conduction_states_at_300_K_per_cm3": 1.2e+20, "conduction_bottom_at": "zone-boundary point k = (0, 1, 0)", "distance_to_the_next_conduction_band_of_its_spin_eV": 0.03, "distance_to_the_conduction_bottom_of_the_other_spin_eV": 0.77, "hole_mass_mₑ": 7.6, "hole_masses_by_direction_mₑ": {"along b": 5.1, "along a": 5.2, "normal to the ab plane": "over 50"}, "hole_density_of_states_mass_mₑ": 9.0, "effective_density_of_valence_states_at_300_K_per_cm3": 6.7e+20, "valence_top_at": "near k = (0, 0.67, 0)", "distance_to_the_next_valence_band_of_its_spin_eV": 0.0, "distance_to_the_valence_top_of_the_other_spin_eV": 1.72}, "structure": {"cell": {"a": 7.101, "b": 12.3, "c": 8.069, "beta": 106.96}, "sites": [["Rb", "4g", 0, 0.1669, 0], ["Ce", "2c", 0, 0, 0.5], ["Np", "4h", 0, 0.3342, 0.5], ["S", "4i", 0.2682, 0, 0.3096], ["S", "8j", 0.2286, 0.1679, 0.6895]], "relaxed_in": "r²SCAN+rVV10", "starting_structure": "a calculated one from the Alexandria database"}, "ground_state": {"method": "r²SCAN+rVV10", "program": "dft", "energy_above_hull_meV_per_atom": 25, "magnetic_order": "ferromagnetic", "kind_of_order_is_decided_in_this_method": false}, "notes_on_the_results": {"notes": ["Spin–orbit coupling, which is left out, takes much of r²SCAN+rVV10's gap, so the real masses may be far from these, and even several times lighter.", "Electrons, whose edge lies at the zone-boundary point k = (0, 1, 0): 1.13 mₑ along a, 1.24 along b and 310 normal to the ab plane, with a harmonic mean of 1.76. Their density-of-states mass, that of one band with both spins which would hold as many carriers as all their valleys do, is 2.88 mₑ. At the edge's own wavevector, the next band of its spin lies 0.22 eV higher. Among the states within 0.1 eV of the edge, that vertical distance falls to about 0.03 eV. The other spin's edge lies about 0.77 eV higher.", "Holes, whose edge lies at a point near k = (0, 0.67, 0): 5.10 mₑ along b, 5.22 along a and 130 normal to the ab plane, with a harmonic mean of 7.59. Their density-of-states mass, that of one band with both spins which would hold as many carriers as all their valleys do, is 8.95 mₑ. At the edge's own wavevector, the next band of its spin lies 0.11 eV lower. Among the states within 0.1 eV of the edge, that vertical distance falls to zero. The other spin's edge lies about 1.72 eV lower.", "HSE06 leaves no gap, so the real crystal may be a semimetal without these band edges.", "The conduction band may be cerium's 4f, which r²SCAN misplaces.", "A check of the slopes at some points suggests that the interpolation makes the holes about 10% too heavy.", "The remaining notes are on the crystal's structure and ground state.", "The magnetic order is undecided, since the lowest states are too close to rank with confidence."], "on_the_method": {"known_error": "We have no test on magnets or on bands as narrow as its holes', whose masses depend strongly on the functional, and whose real carriers often hop as small polarons."}}, "run_times": {"this_property": ["r²SCAN+rVV10 single point with band energies, 7 runs (11 atoms, 108 k-points, spin-polarised): from 1.9 min (bands at 87 k-points) to 3.6 min (bands at 320 k-points) on 16 vCPUs (Intel Xeon), summing to 18 min.", "BoltzTraP2, band interpolation and Boltzmann transport (11 atoms, 10 bands, 670 irreducible k-points): 30 s on 4 vCPUs (Intel Xeon).", "Together these used 4.7 vCPU-hours."]}}